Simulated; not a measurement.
{"formula": "NaGdO2", "space_group": "I4_1/amd", "property": "band gap", "method": {"name": "HSE06, without phonons or spin–orbit coupling", "program": "dft"}, "notes": ["HSE06 with spin–orbit coupling isn't set up here for magnets.", "Coordinates of k are in the reciprocal axes of the conventional cell.", "The remaining notes are on the crystal's structure and ground state.", "r²SCAN can choose the wrong magnetic order, or give one to a crystal that really has none."], "values": {"band_gap_eV": 5.41, "gap_type": "indirect, but nearly direct", "valence_top_at": "zone-boundary point k = (0, 0, 1)", "conduction_bottom_at": "Γ", "least_direct_gap_eV": 5.44, "least_direct_gap_at": "Γ", "band_gap_with_spin_orbit_eV": null}, "structure": {"origin_choice": 2, "cell": {"a": 4.652, "c": 10.472}, "sites": [["Na", "4a", 0, 0.75, 0.125], ["Gd", "4b", 0, 0.25, 0.375], ["O", "8e", 0, 0.25, 0.153]], "relaxed_in": "r²SCAN", "starting_structure": "a measured one from the Crystallography Open Database"}, "ground_state": {"method": "r²SCAN", "program": "dft", "energy_above_hull_meV_per_atom": 0, "band_gap_eV": 4.4, "magnetic_order": "antiferromagnetic"}, "notes_on_the_results": {"on_the_method": {"known_error": "In our tests on crystals other than halides to which it gave 4 to 6 eV, HSE06 missed 14 measured band gaps by 0.4 eV on average, nearly always too narrow, and 28 edges of absorption by as much, either way."}}, "run_times": {"this_property": ["HSE06 single point with band energies (8 atoms, 75 k-points, bands at 8 k-points, spin-polarised): 28 s on 16 vCPUs (AMD EPYC)."]}}